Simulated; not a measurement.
{"material": "amorphous AlLaO₃ on 4H-SiC", "family": "amorphous insulators on GaN and silicon carbide", "design": {"channel": "4H-SiC", "host": "La", "guest": "Al", "share": 0.5, "nitrogen": 0}, "what": "one periodic stack of amorphous AlLaO₃ and 4H-SiC(0001), with two interfaces", "formula": "Al20La20C120H24O72Si120", "method": "Quenched from the melt with the learned potential PET-MAD, and partly relaxed in r²SCAN with the channel's inner planes held. The barriers use this stack's line-up, HSE06 edges for the channel, and dielectric-dependent PBE0 edges for the vibrating glass. The channel is two mirrored halves, whose backs are capped with hydrogen and face each other across a gap.", "check_against_measurements": {"summary": "Barriers for holes were compared with 18 photoemission values from three groups, mostly of simple oxides on GaN. A change of insulator within one group's values was 0.63 eV off, against 1.03 eV for predicting no change, but among the metal oxides alone it was hardly better than predicting no change. Barriers for electrons failed the same check (1.6 eV off, no better than no change), and oxynitrides, the interface's own dipole and the other properties are unchecked.", "properties": {"barrier for holes": {"bar": "missed, with an error in a change of 0.63 eV, where 0.5 was allowed and predicting no change gives 1.03", "least_change_taken_as_resolved": "0.65 eV"}}, "failed": {"barrier for electrons": "an error in a change of 1.63 eV, against a bar of 0.50 and 1.60 for predicting no change"}}, "caveats": ["The hybrid's gaps of these glasses can miss those of real films by about 2 eV either way. Silica's is 9.9 eV against a measured 8.9 (Afanas'ev and Stesmans, 2000), and MgO's barriers on GaN are 2.3 eV for holes and 0.1 for electrons, against a measured 1.2 and 2.8 (Supardan and colleagues, 2019)."], "caution": "Some of these results are doubtful; see the notes after them.", "against_photoemission": "This very pair wasn't compared. In the check's Al₂O₃ on 4H-SiC, the insulator's conduction edge over the channel's valence edge is 0.82 eV below one group's measured value, and the barrier for holes is 0.71 eV above one group's measured value. In the check's Al₂Hf₂O₇ on 4H-SiC, the insulator's conduction edge over the channel's valence edge is 0.24 eV below one group's measured value, and the barrier for holes is 1.01 eV above one group's measured value. This design may miss by another amount.", "quench_ps": 13.8, "barriers_ev": {"electrons": 0.911, "holes": 2.102}, "r2scan_gap_at_one_k_point_ev": 2.789, "largest_force_left_ev_angstrom": 0.066, "structure_from_learned_potential": {"lattice_angstrom": [[9.228, 5.328, 0.0], [-9.228, 5.328, 0.0], [0.0, 0.0, 45.667]], "sites_fractional": [["Si", 0.9971, 0.4952, 0.5984], ["Si", 0.1621, 0.8319, 0.5995], ["Si", 0.9983, 0.9974, 0.6023], ["Si", 0.1655, 0.3322, 0.6007], ["Si", 0.331, 0.6674, 0.598], ["Si", 0.3332, 0.1703, 0.6003], ["Si", 0.496, 0.498, 0.5992], ["Si", 0.6644, 0.8331, 0.5994], ["Si", 0.4989, 0.0014, 0.5985], ["Si", 0.6588, 0.3271, 0.6002], ["Si", 0.8295, 0.6617, 0.6024], ["Si", 0.8313, 0.1674, 0.6014], ["C", 0.164, 0.6657, 0.5855], ["C", 0.3309, 0.001, 0.5871], ["C", 0.1649, 0.1651, 0.5871], ["C", 0.3302, 0.5003, 0.5861], ["C", 0.4979, 0.8339, 0.5857], ["C", 0.4978, 0.3329, 0.5855], ["C", 0.6654, 0.6659, 0.5871], ["C", 0.8324, 1.0, 0.5875], ["C", 0.665, 0.1653, 0.586], ["C", 0.8286, 0.4953, 0.5873], ["C", 0.9953, 0.8302, 0.5872], ["C", 0.9989, 0.3303, 0.5863], ["Si", 0.166, 0.6664, 0.5444], ["Si", 0.3327, 0.0006, 0.5449], ["Si", 0.1662, 0.1662, 0.5454], ["Si", 0.3324, 0.4998, 0.5447], ["Si", 0.4999, 0.8336, 0.5443], ["Si", 0.4996, 0.3331, 0.5446], ["Si", 0.6671, 0.6667, 0.5453], ["Si", 0.8336, 0.0002, 0.5455], ["Si", 0.6667, 0.1666, 0.5447], ["Si", 0.832, 0.4992, 0.5453], ["Si", 0.9986, 0.8327, 0.5455], ["Si", 0.9998, 0.3323, 0.545], ["C", 0.1667, 0.5, 0.5313], ["C", 0.3333, 0.8333, 0.5313], ["C", 0.1667, 1.0, 0.5313], ["C", 0.3333, 0.3333, 0.5313], ["C", 0.5, 0.6667, 0.5313], ["C", 0.5, 0.1667, 0.5313], ["C", 0.6667, 0.5, 0.5313], ["C", 0.8333, 0.8333, 0.5313], ["C", 0.6667, 1.0, 0.5313], ["C", 0.8333, 0.3333, 0.5313], ["C", 0.0, 0.6667, 0.5313], ["C", 0.0, 0.1667, 0.5313], ["Si", 0.1667, 0.5, 0.4898], ["Si", 0.3333, 0.8333, 0.4898], ["Si", 0.1667, 1.0, 0.4898], ["Si", 0.3333, 0.3333, 0.4898], ["Si", 0.5, 0.6667, 0.4898], ["Si", 0.5, 0.1667, 0.4898], ["Si", 0.6667, 0.5, 0.4898], ["Si", 0.8333, 0.8333, 0.4898], ["Si", 0.6667, 1.0, 0.4898], ["Si", 0.8333, 0.3333, 0.4898], ["Si", 0.0, 0.6667, 0.4898], ["Si", 0.0, 0.1667, 0.4898], ["C", 0.1667, 0.6667, 0.476], ["C", 0.3333, 0.0, 0.476], ["C", 0.1667, 0.1667, 0.476], ["C", 0.3333, 0.5, 0.476], ["C", 0.5, 0.8333, 0.476], ["C", 0.5, 0.3333, 0.476], ["C", 0.6667, 0.6667, 0.476], ["C", 0.8333, 0.0, 0.476], ["C", 0.6667, 0.1667, 0.476], ["C", 0.8333, 0.5, 0.476], ["C", 0.0, 0.8333, 0.476], ["C", 0.0, 0.3333, 0.476], ["Si", 0.1667, 0.6667, 0.4347], ["Si", 0.3333, 0.0, 0.4347], ["Si", 0.1667, 0.1667, 0.4347], ["Si", 0.3333, 0.5, 0.4347], ["Si", 0.5, 0.8333, 0.4347], ["Si", 0.5, 0.3333, 0.4347], ["Si", 0.6667, 0.6667, 0.4347], ["Si", 0.8333, 0.0, 0.4347], ["Si", 0.6667, 0.1667, 0.4347], ["Si", 0.8333, 0.5, 0.4347], ["Si", 0.0, 0.8333, 0.4347], ["Si", 0.0, 0.3333, 0.4347], ["C", 1.0, 0.5, 0.421], ["C", 0.1667, 0.8333, 0.421], ["C", 0.0, 0.0, 0.421], ["C", 0.1667, 0.3333, 0.421], ["C", 0.3333, 0.6667, 0.421], ["C", 0.3333, 0.1667, 0.421], ["C", 0.5, 0.5, 0.421], ["C", 0.6667, 0.8333, 0.421], ["C", 0.5, 1.0, 0.421], ["C", 0.6667, 0.3333, 0.421], ["C", 0.8333, 0.6667, 0.421], ["C", 0.8333, 0.1667, 0.421], ["Si", 1.0, 0.5, 0.3795], ["Si", 0.1667, 0.8333, 0.3795], ["Si", 0.0, 0.0, 0.3795], ["Si", 0.1667, 0.3333, 0.3795], ["Si", 0.3333, 0.6667, 0.3795], ["Si", 0.3333, 0.1667, 0.3795], ["Si", 0.5, 0.5, 0.3795], ["Si", 0.6667, 0.8333, 0.3795], ["Si", 0.5, 1.0, 0.3795], ["Si", 0.6667, 0.3333, 0.3795], ["Si", 0.8333, 0.6667, 0.3795], ["Si", 0.8333, 0.1667, 0.3795], ["C", 0.1667, 0.6667, 0.3657], ["C", 0.3333, 0.0, 0.3657], ["C", 0.1667, 0.1667, 0.3657], ["C", 0.3333, 0.5, 0.3657], ["C", 0.5, 0.8333, 0.3657], ["C", 0.5, 0.3333, 0.3657], ["C", 0.6667, 0.6667, 0.3657], ["C", 0.8333, 0.0, 0.3657], ["C", 0.6667, 0.1667, 0.3657], ["C", 0.8333, 0.5, 0.3657], ["C", 0.0, 0.8333, 0.3657], ["C", 0.0, 0.3333, 0.3657], ["H", 0.1667, 0.6667, 0.3423], ["H", 0.3333, 0.0, 0.3423], ["H", 0.1667, 0.1667, 0.3423], ["H", 0.3333, 0.5, 0.3423], ["H", 0.5, 0.8333, 0.3423], ["H", 0.5, 0.3333, 0.3423], ["H", 0.6667, 0.6667, 0.3423], ["H", 0.8333, 0.0, 0.3423], ["H", 0.6667, 0.1667, 0.3423], ["H", 0.8333, 0.5, 0.3423], ["H", 0.0, 0.8333, 0.3423], ["H", 0.0, 0.3333, 0.3423], ["Si", 0.0001, 0.4948, 0.9977], ["Si", 0.1656, 0.8331, 0.9996], ["Si", 0.0014, 0.003, 0.0006], ["Si", 0.1704, 0.3358, 0.0017], ["Si", 0.3375, 0.6688, 0.0011], ["Si", 0.3323, 0.1672, 0.9987], ["Si", 0.505, 0.5052, 0.9992], ["Si", 0.6715, 0.8383, 0.0019], ["Si", 0.4994, 0.9998, 0.9995], ["Si", 0.6679, 0.3332, 0.9987], ["Si", 0.84, 0.6705, 0.0004], ["Si", 0.8362, 0.1706, 0.0005], ["C", 0.1667, 0.6654, 0.0121], ["C", 0.333, 0.9999, 0.013], ["C", 0.1683, 0.1672, 0.0141], ["C", 0.3391, 0.5037, 0.0142], ["C", 0.5024, 0.8362, 0.0143], ["C", 0.5017, 0.3357, 0.012], ["C", 0.6712, 0.6692, 0.0138], ["C", 0.8361, 0.0042, 0.0142], ["C", 0.6663, 0.1674, 0.0133], ["C", 0.8348, 0.4995, 0.0124], ["C", 0.0029, 0.8364, 0.0143], ["C", 0.002, 0.3346, 0.0144], ["Si", 0.1662, 0.666, 0.0546], ["Si", 0.3331, 1.0, 0.0548], ["Si", 0.167, 0.1663, 0.0552], ["Si", 0.3348, 0.5008, 0.0554], ["Si", 0.5002, 0.8341, 0.0555], ["Si", 0.5003, 0.3339, 0.0545], ["Si", 0.6673, 0.6667, 0.0553], ["Si", 0.834, 0.001, 0.0555], ["Si", 0.6664, 0.1669, 0.0549], ["Si", 0.8335, 0.4994, 0.0545], ["Si", 0.0007, 0.834, 0.0554], ["Si", 0.0001, 0.3338, 0.0553], ["C", 0.1667, 0.5, 0.0688], ["C", 0.3333, 0.8333, 0.0688], ["C", 0.1667, 1.0, 0.0688], ["C", 0.3333, 0.3333, 0.0688], ["C", 0.5, 0.6667, 0.0688], ["C", 0.5, 0.1667, 0.0688], ["C", 0.6667, 0.5, 0.0688], ["C", 0.8333, 0.8333, 0.0688], ["C", 0.6667, 1.0, 0.0688], ["C", 0.8333, 0.3333, 0.0688], ["C", 0.0, 0.6667, 0.0688], ["C", 0.0, 0.1667, 0.0688], ["Si", 0.1667, 0.5, 0.1103], ["Si", 0.3333, 0.8333, 0.1103], ["Si", 0.1667, 1.0, 0.1103], ["Si", 0.3333, 0.3333, 0.1103], ["Si", 0.5, 0.6667, 0.1103], ["Si", 0.5, 0.1667, 0.1103], ["Si", 0.6667, 0.5, 0.1103], ["Si", 0.8333, 0.8333, 0.1103], ["Si", 0.6667, 1.0, 0.1103], ["Si", 0.8333, 0.3333, 0.1103], ["Si", 0.0, 0.6667, 0.1103], ["Si", 0.0, 0.1667, 0.1103], ["C", 0.1667, 0.6667, 0.1241], ["C", 0.3333, 0.0, 0.1241], ["C", 0.1667, 0.1667, 0.1241], ["C", 0.3333, 0.5, 0.1241], ["C", 0.5, 0.8333, 0.1241], ["C", 0.5, 0.3333, 0.1241], ["C", 0.6667, 0.6667, 0.1241], ["C", 0.8333, 0.0, 0.1241], ["C", 0.6667, 0.1667, 0.1241], ["C", 0.8333, 0.5, 0.1241], ["C", 0.0, 0.8333, 0.1241], ["C", 0.0, 0.3333, 0.1241], ["Si", 0.1667, 0.6667, 0.1654], ["Si", 0.3333, 0.0, 0.1654], ["Si", 0.1667, 0.1667, 0.1654], ["Si", 0.3333, 0.5, 0.1654], ["Si", 0.5, 0.8333, 0.1654], ["Si", 0.5, 0.3333, 0.1654], ["Si", 0.6667, 0.6667, 0.1654], ["Si", 0.8333, 0.0, 0.1654], ["Si", 0.6667, 0.1667, 0.1654], ["Si", 0.8333, 0.5, 0.1654], ["Si", 0.0, 0.8333, 0.1654], ["Si", 0.0, 0.3333, 0.1654], ["C", 1.0, 0.5, 0.1791], ["C", 0.1667, 0.8333, 0.1791], ["C", 0.0, 0.0, 0.1791], ["C", 0.1667, 0.3333, 0.1791], ["C", 0.3333, 0.6667, 0.1791], ["C", 0.3333, 0.1667, 0.1791], ["C", 0.5, 0.5, 0.1791], ["C", 0.6667, 0.8333, 0.1791], ["C", 0.5, 1.0, 0.1791], ["C", 0.6667, 0.3333, 0.1791], ["C", 0.8333, 0.6667, 0.1791], ["C", 0.8333, 0.1667, 0.1791], ["Si", 1.0, 0.5, 0.2205], ["Si", 0.1667, 0.8333, 0.2205], ["Si", 0.0, 0.0, 0.2205], ["Si", 0.1667, 0.3333, 0.2205], ["Si", 0.3333, 0.6667, 0.2205], ["Si", 0.3333, 0.1667, 0.2205], ["Si", 0.5, 0.5, 0.2205], ["Si", 0.6667, 0.8333, 0.2205], ["Si", 0.5, 1.0, 0.2205], ["Si", 0.6667, 0.3333, 0.2205], ["Si", 0.8333, 0.6667, 0.2205], ["Si", 0.8333, 0.1667, 0.2205], ["C", 0.1667, 0.6667, 0.2343], ["C", 0.3333, 0.0, 0.2343], ["C", 0.1667, 0.1667, 0.2343], ["C", 0.3333, 0.5, 0.2343], ["C", 0.5, 0.8333, 0.2343], ["C", 0.5, 0.3333, 0.2343], ["C", 0.6667, 0.6667, 0.2343], ["C", 0.8333, 0.0, 0.2343], ["C", 0.6667, 0.1667, 0.2343], ["C", 0.8333, 0.5, 0.2343], ["C", 0.0, 0.8333, 0.2343], ["C", 0.0, 0.3333, 0.2343], ["H", 0.1667, 0.6667, 0.2578], ["H", 0.3333, 0.0, 0.2578], ["H", 0.1667, 0.1667, 0.2578], ["H", 0.3333, 0.5, 0.2578], ["H", 0.5, 0.8333, 0.2578], ["H", 0.5, 0.3333, 0.2578], ["H", 0.6667, 0.6667, 0.2578], ["H", 0.8333, 0.0, 0.2578], ["H", 0.6667, 0.1667, 0.2578], ["H", 0.8333, 0.5, 0.2578], ["H", 0.0, 0.8333, 0.2578], ["H", 0.0, 0.3333, 0.2578], ["O", 0.3594, 0.6794, 0.9649], ["O", 0.1526, 0.978, 0.9165], ["La", 0.2494, 0.7448, 0.8407], ["Al", 0.1575, 0.6599, 0.6492], ["O", 0.4723, 0.1115, 0.7988], ["O", 0.0852, 0.383, 0.7603], ["La", 0.3898, 0.5737, 0.7872], ["La", 0.6115, 0.3234, 0.7706], ["La", 0.0055, 0.8709, 0.8714], ["Al", 0.3252, 0.3322, 0.6569], ["Al", 0.1765, 0.37, 0.9313], ["O", 0.7682, 0.1443, 0.8375], ["La", 0.8187, 0.4214, 0.6737], ["O", 0.6346, 0.2995, 0.6358], ["O", 0.7374, 0.8917, 0.8666], ["O", 0.6676, 0.8377, 0.9658], ["O", 0.8606, 0.6856, 0.9646], ["O", 0.4943, 0.9993, 0.9632], ["O", 0.1496, 0.8277, 0.9632], ["O", 0.0353, 0.4804, 0.8554], ["O", 0.0876, 0.635, 0.7963], ["Al", 0.5704, 0.1556, 0.9413], ["O", 0.559, 0.7458, 0.9138], ["O", 0.4493, 0.9553, 0.7361], ["Al", 0.48, 0.1428, 0.6569], ["Al", 0.7674, 0.6231, 0.738], ["Al", 0.9108, 0.6045, 0.7963], ["O", 0.9923, 0.9937, 0.9645], ["O", 0.8197, 0.5986, 0.8732], ["O", 0.5879, 0.2115, 0.6905], ["O", 0.3899, 0.8018, 0.7975], ["O", 0.3511, 0.1866, 0.6371], ["O", 0.1834, 0.3425, 0.9672], ["Al", 0.4403, 0.0853, 0.7132], ["La", 0.7234, 0.5522, 0.9251], ["Al", 0.4952, 0.8432, 0.6514], ["O", 0.4786, 0.4844, 0.6344], ["O", 0.3308, 0.6897, 0.6357], ["O", 0.7855, 0.2215, 0.7673], ["La", 0.649, 0.6586, 0.6722], ["La", 0.8187, 0.0057, 0.9266], ["Al", 0.9524, 0.5437, 0.8802], ["O", 0.8883, 0.7406, 0.8127], ["O", 0.6389, 0.8291, 0.6353], ["O", 0.2067, 0.9353, 0.8347], ["O", 0.4555, 0.8832, 0.8751], ["O", 0.8479, 0.8886, 0.6941], ["O", 0.8189, 0.6471, 0.638], ["La", 0.2676, 0.9205, 0.7734], ["La", 0.633, 0.5417, 0.8376], ["O", 0.8604, 0.4427, 0.9111], ["O", 0.6237, 0.7172, 0.8011], ["La", 0.5861, 0.1507, 0.87], ["O", 0.4375, 0.4468, 0.6864], ["O", 0.2374, 0.539, 0.913], ["O", 0.7043, 0.158, 0.9174], ["O", 0.0011, 0.9954, 0.6377], ["La", 0.2733, 0.7666, 0.9244], ["La", 0.096, 0.591, 0.7336], ["O", 0.5066, 0.8066, 0.6872], ["Al", 0.8196, 0.9244, 0.7301], ["O", 0.7798, 0.4424, 0.8132], ["O", 0.3872, 0.1707, 0.7399], ["O", 0.1779, 0.3317, 0.6366], ["La", 0.9693, 0.3539, 0.8083], ["La", 0.6258, 0.9911, 0.7894], ["Al", 0.9248, 0.2557, 0.7417], ["O", 0.2682, 0.2927, 0.912], ["O", 0.131, 0.8294, 0.7329], ["O", 0.0312, 0.108, 0.8558], ["La", 0.3011, 0.1907, 0.8249], ["La", 0.9633, 0.1408, 0.6728], ["O", 0.8334, 0.1804, 0.6366], ["O", 0.1073, 0.7189, 0.8864], ["O", 0.6663, 0.3236, 0.9617], ["O", 0.9973, 0.2702, 0.9174], ["Al", 0.0173, 0.8634, 0.9446], ["O", 0.0126, 0.5025, 0.6343], ["O", 0.3333, 0.1663, 0.9634], ["O", 0.8114, 0.6087, 0.7015], ["O", 0.8756, 0.8068, 0.9171], ["O", 0.4457, 0.6183, 0.856], ["O", 0.1599, 0.816, 0.6353], ["O", 0.5796, 0.5097, 0.7432], ["O", 0.9297, 0.3473, 0.7088], ["Al", 0.5479, 0.78, 0.8762], ["O", 0.466, 0.3932, 0.7992], ["O", 0.8542, 0.9923, 0.8048], ["O", 0.4827, 0.2946, 0.8564], ["O", 0.8559, 0.5535, 0.7594], ["Al", 0.8828, 0.3241, 0.9365], ["O", 0.2065, 0.3866, 0.8192], ["La", 0.2013, 0.394, 0.8697], ["Al", 0.8069, 0.8188, 0.7922], ["Al", 0.4807, 0.8127, 0.7248], ["O", 0.458, 0.1598, 0.9136], ["O", 0.1983, 0.2096, 0.6858], ["Al", 0.2954, 0.1539, 0.9258], ["O", 0.3463, 0.6415, 0.7382], ["O", 0.8357, 0.1757, 0.9649], ["O", 0.0997, 0.6509, 0.6843], ["O", 0.5213, 0.5328, 0.9623], ["O", 0.8413, 0.8033, 0.7542], ["O", 0.3359, 0.0109, 0.6814], ["O", 0.4969, 0.9986, 0.6359], ["Al", 0.8517, 0.0376, 0.8427], ["Al", 0.5155, 0.6876, 0.9495], ["O", 0.9406, 0.1089, 0.7309], ["La", 0.0796, 0.8738, 0.6845], ["La", 0.3243, 0.3473, 0.7268], ["O", 0.6478, 0.8806, 0.743], ["O", 0.9919, 0.4741, 0.9622]]}, "structure_after_r2scan": {"lattice_angstrom": [[9.228, 5.328, 0.0], [-9.228, 5.328, 0.0], [0.0, 0.0, 45.667]], "sites_fractional": [["Si", 0.9967, 0.4951, 0.5983], ["Si", 0.1615, 0.8318, 0.5995], ["Si", 0.9976, 0.9968, 0.6022], ["Si", 0.1641, 0.3317, 0.6006], ["Si", 0.3308, 0.667, 0.5981], ["Si", 0.3324, 0.17, 0.6001], ["Si", 0.4954, 0.4967, 0.5994], ["Si", 0.6638, 0.8327, 0.5994], ["Si", 0.4985, 0.0018, 0.5983], ["Si", 0.6585, 0.3268, 0.5999], ["Si", 0.8286, 0.6613, 0.6026], ["Si", 0.8305, 0.1673, 0.6012], ["C", 0.1639, 0.6657, 0.5855], ["C", 0.3303, 0.0007, 0.587], ["C", 0.1642, 0.1649, 0.587], ["C", 0.3298, 0.5, 0.5863], ["C", 0.4973, 0.8337, 0.5858], ["C", 0.4974, 0.3325, 0.5853], ["C", 0.6643, 0.6653, 0.5872], ["C", 0.8317, 0.9996, 0.5875], ["C", 0.6645, 0.165, 0.5857], ["C", 0.8285, 0.4955, 0.5872], ["C", 0.9948, 0.8299, 0.5872], ["C", 0.9982, 0.3303, 0.5862], ["Si", 0.1661, 0.6663, 0.5445], ["Si", 0.3326, 0.0006, 0.545], ["Si", 0.1661, 0.1661, 0.5455], ["Si", 0.3323, 0.4998, 0.5449], ["Si", 0.4997, 0.8335, 0.5444], ["Si", 0.4996, 0.3331, 0.5446], ["Si", 0.6669, 0.6665, 0.5454], ["Si", 0.8335, 0.0001, 0.5456], ["Si", 0.6667, 0.1665, 0.5448], ["Si", 0.832, 0.4991, 0.5454], ["Si", 0.9985, 0.8325, 0.5456], ["Si", 0.9997, 0.3322, 0.545], ["C", 0.1667, 0.5, 0.5313], ["C", 0.3333, 0.8333, 0.5313], ["C", 0.1667, 1.0, 0.5313], ["C", 0.3333, 0.3333, 0.5313], ["C", 0.5, 0.6667, 0.5313], ["C", 0.5, 0.1667, 0.5313], ["C", 0.6667, 0.5, 0.5313], ["C", 0.8333, 0.8333, 0.5313], ["C", 0.6667, 1.0, 0.5313], ["C", 0.8333, 0.3333, 0.5313], ["C", 0.0, 0.6667, 0.5313], ["C", 0.0, 0.1667, 0.5313], ["Si", 0.1667, 0.5, 0.4898], ["Si", 0.3333, 0.8333, 0.4898], ["Si", 0.1667, 1.0, 0.4898], ["Si", 0.3333, 0.3333, 0.4898], ["Si", 0.5, 0.6667, 0.4898], ["Si", 0.5, 0.1667, 0.4898], ["Si", 0.6667, 0.5, 0.4898], ["Si", 0.8333, 0.8333, 0.4898], ["Si", 0.6667, 1.0, 0.4898], ["Si", 0.8333, 0.3333, 0.4898], ["Si", 0.0, 0.6667, 0.4898], ["Si", 0.0, 0.1667, 0.4898], ["C", 0.1667, 0.6667, 0.476], ["C", 0.3333, 0.0, 0.476], ["C", 0.1667, 0.1667, 0.476], ["C", 0.3333, 0.5, 0.476], ["C", 0.5, 0.8333, 0.476], ["C", 0.5, 0.3333, 0.476], ["C", 0.6667, 0.6667, 0.476], ["C", 0.8333, 0.0, 0.476], ["C", 0.6667, 0.1667, 0.476], ["C", 0.8333, 0.5, 0.476], ["C", 0.0, 0.8333, 0.476], ["C", 0.0, 0.3333, 0.476], ["Si", 0.1667, 0.6667, 0.4347], ["Si", 0.3333, 0.0, 0.4347], ["Si", 0.1667, 0.1667, 0.4347], ["Si", 0.3333, 0.5, 0.4347], ["Si", 0.5, 0.8333, 0.4347], ["Si", 0.5, 0.3333, 0.4347], ["Si", 0.6667, 0.6667, 0.4347], ["Si", 0.8333, 0.0, 0.4347], ["Si", 0.6667, 0.1667, 0.4347], ["Si", 0.8333, 0.5, 0.4347], ["Si", 0.0, 0.8333, 0.4347], ["Si", 0.0, 0.3333, 0.4347], ["C", 1.0, 0.5, 0.421], ["C", 0.1667, 0.8333, 0.421], ["C", 0.0, 0.0, 0.421], ["C", 0.1667, 0.3333, 0.421], ["C", 0.3333, 0.6667, 0.421], ["C", 0.3333, 0.1667, 0.421], ["C", 0.5, 0.5, 0.421], ["C", 0.6667, 0.8333, 0.421], ["C", 0.5, 1.0, 0.421], ["C", 0.6667, 0.3333, 0.421], ["C", 0.8333, 0.6667, 0.421], ["C", 0.8333, 0.1667, 0.421], ["Si", 1.0, 0.5, 0.3795], ["Si", 0.1667, 0.8333, 0.3795], ["Si", 0.0, 0.0, 0.3795], ["Si", 0.1667, 0.3333, 0.3795], ["Si", 0.3333, 0.6667, 0.3795], ["Si", 0.3333, 0.1667, 0.3795], ["Si", 0.5, 0.5, 0.3795], ["Si", 0.6667, 0.8333, 0.3795], ["Si", 0.5, 1.0, 0.3795], ["Si", 0.6667, 0.3333, 0.3795], ["Si", 0.8333, 0.6667, 0.3795], ["Si", 0.8333, 0.1667, 0.3795], ["C", 0.1667, 0.6667, 0.3657], ["C", 0.3333, 0.0, 0.3657], ["C", 0.1667, 0.1667, 0.3657], ["C", 0.3333, 0.5, 0.3657], ["C", 0.5, 0.8333, 0.3657], ["C", 0.5, 0.3333, 0.3657], ["C", 0.6667, 0.6667, 0.3657], ["C", 0.8333, 0.0, 0.3657], ["C", 0.6667, 0.1667, 0.3657], ["C", 0.8333, 0.5, 0.3657], ["C", 0.0, 0.8333, 0.3657], ["C", 0.0, 0.3333, 0.3657], ["H", 0.1667, 0.6667, 0.3423], ["H", 0.3333, 0.0, 0.3423], ["H", 0.1667, 0.1667, 0.3423], ["H", 0.3333, 0.5, 0.3423], ["H", 0.5, 0.8333, 0.3423], ["H", 0.5, 0.3333, 0.3423], ["H", 0.6667, 0.6667, 0.3423], ["H", 0.8333, 0.0, 0.3423], ["H", 0.6667, 0.1667, 0.3423], ["H", 0.8333, 0.5, 0.3423], ["H", 0.0, 0.8333, 0.3423], ["H", 0.0, 0.3333, 0.3423], ["Si", 0.0001, 0.4939, 0.9979], ["Si", 0.1668, 0.8322, 0.9994], ["Si", 0.002, 0.0017, 0.0008], ["Si", 0.1709, 0.3353, 0.0012], ["Si", 0.3374, 0.6683, 0.001], ["Si", 0.333, 0.1665, 0.9986], ["Si", 0.5052, 0.5048, 0.9991], ["Si", 0.6721, 0.8373, 0.0025], ["Si", 0.5003, 0.9987, 1.0], ["Si", 0.6676, 0.3321, 0.999], ["Si", 0.8402, 0.6693, 0.0005], ["Si", 0.8373, 0.1698, 0.0009], ["C", 0.1671, 0.6648, 0.0122], ["C", 0.3337, 0.9995, 0.013], ["C", 0.1688, 0.1669, 0.0139], ["C", 0.3388, 0.503, 0.014], ["C", 0.5026, 0.8351, 0.0146], ["C", 0.5017, 0.3352, 0.012], ["C", 0.6717, 0.6682, 0.014], ["C", 0.8371, 0.0034, 0.0144], ["C", 0.6672, 0.1668, 0.0135], ["C", 0.8348, 0.4986, 0.0126], ["C", 0.0037, 0.8354, 0.0143], ["C", 0.0032, 0.3341, 0.0145], ["Si", 0.1663, 0.6658, 0.0545], ["Si", 0.333, 0.9998, 0.0546], ["Si", 0.167, 0.1662, 0.055], ["Si", 0.3347, 0.5006, 0.0552], ["Si", 0.5001, 0.8338, 0.0555], ["Si", 0.5002, 0.3339, 0.0544], ["Si", 0.6673, 0.6663, 0.0552], ["Si", 0.8343, 0.0009, 0.0555], ["Si", 0.6665, 0.1668, 0.0549], ["Si", 0.8334, 0.4992, 0.0545], ["Si", 0.0009, 0.8338, 0.0553], ["Si", 0.0004, 0.3336, 0.0552], ["C", 0.1667, 0.5, 0.0688], ["C", 0.3333, 0.8333, 0.0688], ["C", 0.1667, 1.0, 0.0688], ["C", 0.3333, 0.3333, 0.0688], ["C", 0.5, 0.6667, 0.0688], ["C", 0.5, 0.1667, 0.0688], ["C", 0.6667, 0.5, 0.0688], ["C", 0.8333, 0.8333, 0.0688], ["C", 0.6667, 1.0, 0.0688], ["C", 0.8333, 0.3333, 0.0688], ["C", 0.0, 0.6667, 0.0688], ["C", 0.0, 0.1667, 0.0688], ["Si", 0.1667, 0.5, 0.1103], ["Si", 0.3333, 0.8333, 0.1103], ["Si", 0.1667, 1.0, 0.1103], ["Si", 0.3333, 0.3333, 0.1103], ["Si", 0.5, 0.6667, 0.1103], ["Si", 0.5, 0.1667, 0.1103], ["Si", 0.6667, 0.5, 0.1103], ["Si", 0.8333, 0.8333, 0.1103], ["Si", 0.6667, 1.0, 0.1103], ["Si", 0.8333, 0.3333, 0.1103], ["Si", 0.0, 0.6667, 0.1103], ["Si", 0.0, 0.1667, 0.1103], ["C", 0.1667, 0.6667, 0.1241], ["C", 0.3333, 0.0, 0.1241], ["C", 0.1667, 0.1667, 0.1241], ["C", 0.3333, 0.5, 0.1241], ["C", 0.5, 0.8333, 0.1241], ["C", 0.5, 0.3333, 0.1241], ["C", 0.6667, 0.6667, 0.1241], ["C", 0.8333, 0.0, 0.1241], ["C", 0.6667, 0.1667, 0.1241], ["C", 0.8333, 0.5, 0.1241], ["C", 0.0, 0.8333, 0.1241], ["C", 0.0, 0.3333, 0.1241], ["Si", 0.1667, 0.6667, 0.1654], ["Si", 0.3333, 0.0, 0.1654], ["Si", 0.1667, 0.1667, 0.1654], ["Si", 0.3333, 0.5, 0.1654], ["Si", 0.5, 0.8333, 0.1654], ["Si", 0.5, 0.3333, 0.1654], ["Si", 0.6667, 0.6667, 0.1654], ["Si", 0.8333, 0.0, 0.1654], ["Si", 0.6667, 0.1667, 0.1654], ["Si", 0.8333, 0.5, 0.1654], ["Si", 0.0, 0.8333, 0.1654], ["Si", 0.0, 0.3333, 0.1654], ["C", 1.0, 0.5, 0.1791], ["C", 0.1667, 0.8333, 0.1791], ["C", 0.0, 0.0, 0.1791], ["C", 0.1667, 0.3333, 0.1791], ["C", 0.3333, 0.6667, 0.1791], ["C", 0.3333, 0.1667, 0.1791], ["C", 0.5, 0.5, 0.1791], ["C", 0.6667, 0.8333, 0.1791], ["C", 0.5, 1.0, 0.1791], ["C", 0.6667, 0.3333, 0.1791], ["C", 0.8333, 0.6667, 0.1791], ["C", 0.8333, 0.1667, 0.1791], ["Si", 1.0, 0.5, 0.2205], ["Si", 0.1667, 0.8333, 0.2205], ["Si", 0.0, 0.0, 0.2205], ["Si", 0.1667, 0.3333, 0.2205], ["Si", 0.3333, 0.6667, 0.2205], ["Si", 0.3333, 0.1667, 0.2205], ["Si", 0.5, 0.5, 0.2205], ["Si", 0.6667, 0.8333, 0.2205], ["Si", 0.5, 1.0, 0.2205], ["Si", 0.6667, 0.3333, 0.2205], ["Si", 0.8333, 0.6667, 0.2205], ["Si", 0.8333, 0.1667, 0.2205], ["C", 0.1667, 0.6667, 0.2343], ["C", 0.3333, 0.0, 0.2343], ["C", 0.1667, 0.1667, 0.2343], ["C", 0.3333, 0.5, 0.2343], ["C", 0.5, 0.8333, 0.2343], ["C", 0.5, 0.3333, 0.2343], ["C", 0.6667, 0.6667, 0.2343], ["C", 0.8333, 0.0, 0.2343], ["C", 0.6667, 0.1667, 0.2343], ["C", 0.8333, 0.5, 0.2343], ["C", 0.0, 0.8333, 0.2343], ["C", 0.0, 0.3333, 0.2343], ["H", 0.1667, 0.6667, 0.2578], ["H", 0.3333, 0.0, 0.2578], ["H", 0.1667, 0.1667, 0.2578], ["H", 0.3333, 0.5, 0.2578], ["H", 0.5, 0.8333, 0.2578], ["H", 0.5, 0.3333, 0.2578], ["H", 0.6667, 0.6667, 0.2578], ["H", 0.8333, 0.0, 0.2578], ["H", 0.6667, 0.1667, 0.2578], ["H", 0.8333, 0.5, 0.2578], ["H", 0.0, 0.8333, 0.2578], ["H", 0.0, 0.3333, 0.2578], ["O", 0.3605, 0.6808, 0.9648], ["O", 0.1516, 0.9746, 0.9164], ["La", 0.2547, 0.7293, 0.8388], ["Al", 0.1568, 0.6596, 0.6489], ["O", 0.4763, 0.1124, 0.7986], ["O", 0.0973, 0.3798, 0.758], ["La", 0.4081, 0.5849, 0.7825], ["La", 0.6075, 0.3239, 0.7702], ["La", 0.0117, 0.8666, 0.8712], ["Al", 0.3202, 0.3317, 0.6567], ["Al", 0.1823, 0.3671, 0.9306], ["O", 0.7835, 0.1501, 0.8365], ["La", 0.8184, 0.4217, 0.6728], ["O", 0.634, 0.2993, 0.6354], ["O", 0.7609, 0.9059, 0.8676], ["O", 0.67, 0.8369, 0.9666], ["O", 0.8621, 0.6837, 0.9647], ["O", 0.4967, 0.997, 0.9637], ["O", 0.1525, 0.8258, 0.963], ["O", 0.0323, 0.4724, 0.8566], ["O", 0.0898, 0.6411, 0.7927], ["Al", 0.5719, 0.1528, 0.942], ["O", 0.5669, 0.7686, 0.9154], ["O", 0.4628, 0.9752, 0.7361], ["Al", 0.4788, 0.1448, 0.6565], ["Al", 0.7597, 0.6217, 0.7374], ["Al", 0.9126, 0.6078, 0.7941], ["O", 0.9938, 0.9901, 0.9646], ["O", 0.8309, 0.6013, 0.8731], ["O", 0.5824, 0.2225, 0.6901], ["O", 0.4011, 0.8084, 0.7968], ["O", 0.3492, 0.1863, 0.6369], ["O", 0.1851, 0.3426, 0.9667], ["Al", 0.438, 0.0931, 0.7129], ["La", 0.7247, 0.5498, 0.9254], ["Al", 0.4957, 0.8457, 0.651], ["O", 0.4771, 0.4802, 0.6346], ["O", 0.3309, 0.6904, 0.6359], ["O", 0.7943, 0.2282, 0.7667], ["La", 0.6415, 0.6548, 0.6719], ["La", 0.8224, 0.003, 0.9281], ["Al", 0.9584, 0.5423, 0.8814], ["O", 0.8914, 0.7403, 0.8121], ["O", 0.6377, 0.8284, 0.6352], ["O", 0.2078, 0.9217, 0.8339], ["O", 0.4674, 0.8766, 0.8716], ["O", 0.8422, 0.8847, 0.6938], ["O", 0.8163, 0.6458, 0.6382], ["La", 0.2696, 0.912, 0.7728], ["La", 0.6416, 0.5379, 0.8377], ["O", 0.8601, 0.4382, 0.9115], ["O", 0.6289, 0.7194, 0.8027], ["La", 0.6087, 0.1489, 0.8714], ["O", 0.4157, 0.4529, 0.6865], ["O", 0.2479, 0.5383, 0.9123], ["O", 0.7081, 0.156, 0.9186], ["O", 0.9991, 0.9936, 0.6376], ["La", 0.2884, 0.7767, 0.9236], ["La", 0.0925, 0.5895, 0.7327], ["O", 0.513, 0.8185, 0.6869], ["Al", 0.8187, 0.9232, 0.7299], ["O", 0.7888, 0.4436, 0.8113], ["O", 0.3802, 0.1732, 0.7398], ["O", 0.1736, 0.3304, 0.6365], ["La", 0.9788, 0.3667, 0.808], ["La", 0.6357, 0.001, 0.7899], ["Al", 0.9299, 0.2552, 0.7408], ["O", 0.2737, 0.2884, 0.9115], ["O", 0.1325, 0.8307, 0.732], ["O", 0.0569, 0.127, 0.8515], ["La", 0.3211, 0.1742, 0.8274], ["La", 0.9569, 0.1348, 0.672], ["O", 0.8308, 0.1795, 0.6366], ["O", 0.1157, 0.7168, 0.8868], ["O", 0.6638, 0.3207, 0.962], ["O", 0.0018, 0.2688, 0.9175], ["Al", 0.018, 0.8588, 0.9448], ["O", 0.0127, 0.5025, 0.6342], ["O", 0.335, 0.1647, 0.9634], ["O", 0.7975, 0.6006, 0.7009], ["O", 0.8781, 0.8022, 0.917], ["O", 0.4846, 0.6077, 0.8627], ["O", 0.1589, 0.8151, 0.6352], ["O", 0.5719, 0.5148, 0.7445], ["O", 0.9295, 0.3416, 0.7074], ["Al", 0.5693, 0.7847, 0.8768], ["O", 0.4585, 0.3844, 0.8008], ["O", 0.8613, 0.9938, 0.804], ["O", 0.5086, 0.29, 0.8573], ["O", 0.8502, 0.5521, 0.7578], ["Al", 0.8884, 0.3227, 0.937], ["O", 0.2327, 0.4809, 0.8201], ["La", 0.2226, 0.4057, 0.8688], ["Al", 0.8094, 0.8193, 0.7921], ["Al", 0.4852, 0.829, 0.7242], ["O", 0.4548, 0.1421, 0.9139], ["O", 0.1938, 0.1989, 0.6848], ["Al", 0.2977, 0.1481, 0.9258], ["O", 0.3419, 0.6652, 0.7377], ["O", 0.8388, 0.1747, 0.9653], ["O", 0.0955, 0.6502, 0.6837], ["O", 0.523, 0.535, 0.9623], ["O", 0.8386, 0.8014, 0.7538], ["O", 0.337, 0.011, 0.6812], ["O", 0.4967, 0.0004, 0.6357], ["Al", 0.8706, 0.0468, 0.8416], ["Al", 0.5178, 0.6907, 0.9497], ["O", 0.9441, 0.1067, 0.7304], ["La", 0.0798, 0.8759, 0.6834], ["La", 0.3015, 0.3338, 0.7261], ["O", 0.6478, 0.8815, 0.7433], ["O", 0.9902, 0.4717, 0.9626]]}, "definitions": "The barrier for holes is the channel's valence edge less the insulator's, and that for electrons is the insulator's conduction edge less the channel's. By our own rule, the glass's valence edge passes over one filled level for every 20 anions, which in oxides usually puts it 0.2 to 0.7 eV under the highest, and with nitrogen can put it further. Its conduction edge passes over up to as many empty levels that are spread over fewer than ten atoms.", "notes_on_the_results": {"known_limit": "Against 12 measured cases on GaN and SiC, ten of this method's conduction edges were within about 0.8 eV, as often high as low. MgO's was about 3 eV too low, and that of an oxide of Al and Ti 1.5 eV too high. So a change in the barrier for electrons between insulators was no better than predicting none. "}, "run_times": ["r²SCAN and HSE06 on the channel's crystal (8 atoms): 8 s on 16 vCPUs (Intel Xeon).", "melt, quench and vibrations of the glass with PET-MAD, 6 runs (105 atoms): 854 to 948 s each on 4 vCPUs (Intel Xeon).", "r²SCAN relaxation of the glass in the DFT code, 6 runs (105 atoms): 147 to 746 s each on 16 vCPUs (AMD EPYC, Intel Xeon).", "levels of the glass in the DFT code, once with HSE06 and twice with dielectric-dependent PBE0, 6 runs (105 atoms): 318 to 396 s each on 16 vCPUs (AMD EPYC, Intel Xeon).", "melt and quench of the insulator on the channel with PET-MAD, 10 runs (280 atoms): 1,073 to 2,052 s each on 16 vCPUs (AMD EPYC, Intel Xeon).", "r²SCAN relaxation of the stack in the DFT code, 10 runs (376 atoms): 181 to 873 s each on 16 vCPUs (AMD EPYC, Intel Xeon)."]}